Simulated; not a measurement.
{"formula": "Hf7ZrO16", "space_group": "P1", "property": "relaxed structure and formation energy", "method": {"name": "r²SCAN", "program": "dft", "known_error": "On oxides and halides in our tests, it missed measured formation enthalpies by 0.07 eV per atom and volumes by 1% on average. Its competing phases and elements may have used one too. Put on one zero, their energies agreed within 0.13 meV per atom in nine of ten, but about one magnetic run in fifty ended in another state."}, "notes": ["A learned potential took the relaxation's first steps, and DFT finished it. No distortion of lower symmetry was looked for, except any that an order of spins or orbitals brings, so the crystal may be unstable against one.", "The values with spin–orbit coupling rest on a further run, with no atom moved. All the others leave it out.", "The hull is built from a list of measured and predicted phases of these elements, in the same method. Most of those were relaxed by a learned potential and then loosely by DFT, which in a few left the potential's cell as it was.", "In our tests the cohesive energies of 22 transition metals missed by 0.4 eV per atom on average, and a compound carries its elements' errors in proportion.", "A label such as Hf1 counts that element's sites, in the structure's order.", "The formation energy is relative to hcp Hf, ω-Zr (lower in r²SCAN than its usual form) and O₂ molecules.", "Our list of phases has no other structure of this formula, so none was compared.", "The gap in r²SCAN is typically 20 to 30% too narrow, by our tests."], "caution": "Some of these results are doubtful; see the notes after them.", "values": {"formation_energy_eV_per_atom": -3.774, "energy_above_hull_meV_per_atom": 20, "cohesive_energy_eV_per_atom": 7.76, "band_gap_eV": 4.77, "density_g_per_cm3": 9.9, "volume_Å3_per_atom": 11.16, "magnetic_order": "none", "formation_energy_with_spin_orbit_eV_per_atom": -3.77, "band_gap_with_spin_orbit_eV": 4.73, "dimensions_of_bonding": 3, "is_polar": true, "nearest_neighbours_Å": {"Hf–O": 2.03, "Zr–O": 2.04}, "neighbours": {"Hf1, Hf2, Hf3, Hf4, Hf5, Hf6 and Hf7": "7 O at 2.03 to 2.25 Å", "Zr": "7 O at 2.04 to 2.26 Å", "O1, O6, O12, O13 and O14": "3 Hf at 2.03 to 2.14 Å", "O2, O3, O7 and O16": "4 Hf at 2.12 to 2.25 Å", "O4, O5 and O9": "2 Hf at 2.03 to 2.14 Å and 1 Zr at 2.04 to 2.16 Å", "O8 and O15": "3 Hf at 2.11 to 2.24 Å and 1 Zr at 2.26 Å", "O10 and O11": "1 Zr at 2.13 to 2.15 Å and 3 Hf at 2.12 to 2.24 Å"}, "shortest_distances_of_other_pairs_Å": {"Hf–Hf": 3.41, "Hf–Zr": 3.41}, "lowest_mixture_of_other_formulas": [{"formula": "HfO2", "space_group": "P2_1/c", "share_of_atoms": 0.875, "formation_energy_eV_per_atom": -3.802, "structure_is_from": "the Materials Project"}, {"formula": "ZrO2", "space_group": "P2_1/c", "share_of_atoms": 0.125, "formation_energy_eV_per_atom": -3.742, "structure_is_from": "the Materials Project"}], "energy_above_that_mixture_meV_per_atom": 20}, "structure": {"cell": {"a": 7.137, "b": 7.146, "c": 7.276, "alpha": 119.25, "beta": 119.16, "gamma": 90.33}, "sites": [["Hf", "1a", 0, 0, 0], ["Hf", "1a", 0.0167, 0.0165, 0.4999], ["Hf", "1a", 0.0326, 0.5323, 0.5653], ["Hf", "1a", 0.0493, 0.5493, 0.065], ["Hf", "1a", 0.4997, 0.4991, 0.0001], ["Hf", "1a", 0.5324, 0.0313, 0.5646], ["Hf", "1a", 0.5497, 0.0486, 0.0646], ["Zr", "1a", 0.5174, 0.5161, 0.5013], ["O", "1a", 0.0004, 0.8604, 0.6645], ["O", "1a", 0.1216, 0.3709, 0.7642], ["O", "1a", 0.1782, 0.928, 0.3012], ["O", "1a", 0.1861, 0.5481, 0.398], ["O", "1a", 0.3207, 0.1787, 0.1639], ["O", "1a", 0.3693, 0.7268, 0.8975], ["O", "1a", 0.389, 0.1384, 0.8005], ["O", "1a", 0.4096, 0.6602, 0.2634], ["O", "1a", 0.5011, 0.359, 0.6654], ["O", "1a", 0.6224, 0.8726, 0.7653], ["O", "1a", 0.6784, 0.4272, 0.2992], ["O", "1a", 0.6877, 0.0481, 0.3991], ["O", "1a", 0.8202, 0.6811, 0.1643], ["O", "1a", 0.8688, 0.2279, 0.8988], ["O", "1a", 0.8918, 0.6402, 0.802], ["O", "1a", 0.9104, 0.1598, 0.2646]], "relaxed_in": "r²SCAN", "before_relaxation": {"source": "an ordered model of a disordered alloy, made by putting other elements into a structure from the Materials Project or the Crystallography Open Database and relaxing it with the learned potential PET-OMat", "space_group": "P1", "cell": {"a": 7.169, "b": 7.176, "c": 7.3, "alpha": 119.23, "beta": 119.16, "gamma": 90.4}, "sites": [["Hf", "1a", 0, 0, 0], ["Hf", "1a", 0.0164, 0.0163, 0.4999], ["Hf", "1a", 0.0337, 0.5334, 0.5675], ["Hf", "1a", 0.0503, 0.5502, 0.0673], ["Hf", "1a", 0.4997, 0.4989, 0.0001], ["Hf", "1a", 0.5334, 0.0323, 0.5666], ["Hf", "1a", 0.5507, 0.0493, 0.0666], ["Zr", "1a", 0.5173, 0.5159, 0.5015], ["O", "1a", 0.0052, 0.8608, 0.6671], ["O", "1a", 0.1229, 0.3713, 0.7649], ["O", "1a", 0.1785, 0.9276, 0.3029], ["O", "1a", 0.186, 0.5438, 0.3969], ["O", "1a", 0.3228, 0.1759, 0.1665], ["O", "1a", 0.3724, 0.7253, 0.8964], ["O", "1a", 0.3905, 0.139, 0.802], ["O", "1a", 0.4095, 0.6599, 0.2638], ["O", "1a", 0.5061, 0.3594, 0.6686], ["O", "1a", 0.6237, 0.8736, 0.7664], ["O", "1a", 0.6788, 0.4267, 0.3003], ["O", "1a", 0.6881, 0.0439, 0.3982], ["O", "1a", 0.8221, 0.6789, 0.1669], ["O", "1a", 0.872, 0.2266, 0.8978], ["O", "1a", 0.8938, 0.6413, 0.8037], ["O", "1a", 0.9106, 0.1591, 0.2653]]}}, "notes_on_the_results": {"notes": ["Through its 7 O, each Hf shares edges with 5 to 6 Hf and 0 to 1 Zr, and corners with 5 to 6 Hf and 0 to 1 Zr. Through its 7 O, Zr shares edges with 6 Hf, and corners with 6 Hf.", "No moments survive from a start with parallel spins.", "Whether the band gap is direct is left open, since the calculated cell is nearly 2 copies of a smaller one, whose bands it folds together."]}, "run_times": {"relaxation_and_ground_state": ["The learned potential PET-MAD, first guess at the structure, which DFT may not use (24 atoms): 11 s on 4 vCPUs (Intel Xeon).", "r²SCAN single point, 3 runs (24 atoms): from 22 s (3×3×3 k-mesh) to 2.9 min (48 k-points, spin-polarised) on 4 vCPUs, summing to 5.0 min.", "r²SCAN relaxation (24 atoms, 48 k-points, 5 steps): 72 s on 4 vCPUs (Intel Xeon 6975P-C).", "r²SCAN single point with band energies, 3 runs (24 atoms, 48 k-points): from 33 s (bands at 15 k-points) to 2.1 min (bands at 113 k-points) on 4 vCPUs, summing to 3.4 min.", "r²SCAN+SOC single point with band energies (24 atoms, 3×3×3 k-mesh, bands at 16 k-points): 84 s on 16 vCPUs (Intel Xeon).", "Together these used 61 vCPU-minutes."]}}